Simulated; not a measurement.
{"formula": "Zn3(VO)2(PO4)4", "space_group": "Fmm2", "property": "large polarons", "method": {"name": "r²SCAN, by Fröhlich's model and Feynman's solution of it, from the band masses, the Born charges and the vibrations at Γ", "program": "dft", "known_error": "In our tests on six simple semiconductors and halides, the electrons' coupling lay within 20% of the value that follows from measurements in five (listed by Devreese, arXiv:cond-mat/0004497) and was half of it in CuCl (whose measured phonon we took from memory), and holes, edges of d or f bands and compounds of Pb, Bi or Po weren't tested."}, "notes": ["Masses are in electron masses, at the polar phonons' energy from each band edge, and α is the Fröhlich coupling. The model leaves out short-range forces, which can trap a carrier whatever its α.", "Here k is in the reciprocal vectors of the cell that is given.", "The remaining notes are on the crystal's structure and ground state.", "The gap in r²SCAN is typically 20 to 30% too narrow, by our tests."], "caution": "Some of these results are doubtful; see the notes after them.", "values": {"electron_frohlich_coupling": null, "electron_polaron_binding_meV": null, "electron_polaron_mass_m_e": null, "hole_frohlich_coupling": null, "hole_polaron_binding_meV": null, "hole_polaron_mass_m_e": null, "mean_longitudinal_polar_phonon_meV": null}, "structure": {"cell": {"a": 12.156, "b": 12.318, "c": 9.282}, "sites": [["Zn", "4a", 0, 0, 0], ["Zn", "8c", 0, 0.119, 0.3936], ["V", "8b", 0.25, 0.25, 0.2121], ["P", "8c", 0, 0.1889, 0.7412], ["P", "8d", 0.1953, 0, 0.2383], ["O", "8b", 0.25, 0.25, 0.0437], ["O", "8c", 0, 0.1161, 0.8673], ["O", "8c", 0, 0.1416, 0.5935], ["O", "8d", 0.1109, 0, 0.3637], ["O", "8d", 0.1398, 0, 0.0939], ["O", "16e", 0.0985, 0.2274, 0.2623], ["O", "16e", 0.2318, 0.1027, 0.7586]], "relaxed_in": "r²SCAN", "starting_structure": "a calculated one from the Alexandria database"}, "ground_state": {"method": "r²SCAN", "program": "dft", "energy_above_hull_meV_per_atom": 48, "magnetic_order": "none"}, "notes_on_the_results": {"notes": ["A vibration at Γ is too near zero to tell whether the crystal would distort. It lies at 14i cm⁻¹, and its kinetic energy is 89% O.", "ε∞ is 3.36. What follows is for the undistorted crystal, and leaves out any vibration that stays imaginary with the long wave's own field. By the others, 1/ε∞ − 1/ε₀, as a mean over directions, is 0.186. The longitudinal polar modes that screen most lie between 29 and 149 meV. One mean stands for them only roughly. Of all this, only ε∞ counts as a value.", "Electrons, at the zone-boundary point k = (0, 0, 1): the conductivity mass is 2.8, and α uses ⟨√m⟩² = 3.3. Summed over the polar modes, α is 4.90, and with a mean phonon of 70 meV the length √(ħ/2mω) is 4.1 Å. The polaron is bound by 369 meV, and its mass is 20. With the band's anisotropy, the coupling is taken to add to the polaron's mass as α = 6.10 would in a round band. By direction and band, the masses run from about 1.8 to 18 or more, so one mass stands for them only roughly. The polaron's mass is unsure, since at so strong a coupling it rises steeply with any error in α, and the carrier may trap itself. None of these numbers for the electrons counts as a value, since the crystal may distort.", "Holes, at Γ: the conductivity mass is 8.0, and α uses ⟨√m⟩² = 8.6. Summed over the polar modes, α is 7.83, and with a mean phonon of 72 meV the length √(ħ/2mω) is 2.5 Å. The polaron is bound by 677 meV, and its mass is 360. The polaron's binding and mass are unsure, since so strongly coupled a carrier may well trap itself and hop, which a large polaron's model doesn't describe. None of these numbers for the holes counts as a value, since the crystal may distort."]}, "run_times": {"this_property": ["r²SCAN DFPT Γ-point phonons, permittivity and Born charges with their ground state (27 atoms, 4×4×4 k-mesh, further k-points of its own for the field's response): 1.9 min on 16 vCPUs (AMD EPYC).", "r²SCAN single point with band energies, 2 runs (27 atoms, 3×3×3 k-mesh, bands at 56 k-points): 13 to 41 s each on 16 vCPUs.", "Together these used 45 vCPU-minutes."]}}